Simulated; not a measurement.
{"formula": "LiFe6Ge4", "space_group": "R-3m", "property": "surface energy and work function", "of": {"face": "(0 0 0 1)", "terminations": ["LiGe2, with 3 Fe at 2.04 Å beneath it as cut", "3 Fe, with Ge at 0.46 Å beneath it as cut"]}, "method": {"name": "r²SCAN on a slab", "program": "dft", "known_error": "In our r²SCAN tests on four faces of Fe and Ni, work functions were 0.25 to 1.0 eV too low, and Fe's mean surface energy matched measurement; other magnets' are untested."}, "notes": ["The slab was started in the crystal's magnetic order, and no other was tried at the face.", "The surface stress is rough: in our test on one face of a metal, it went from 0.8 to 1.9 N/m with the mesh and the thickness.", "The moments are sizes, for each element's outermost atoms, however deep those lie. Each is within a sphere whose radius is about 0.4 of its atom's shortest bond, so a change in that bond at the face changes the value by that alone.", "The cut breaks 27.2 Fe–Ge (2.50 to 2.51 Å) and 4.5 Li–Ge (2.50 Å) bonds per nm², for the two new faces together.", "The slab's two sides differ, so its energy and stress are their means, and any pair of numbers is in the order of the terminations.", "The slab is bare and stoichiometric. A learned potential (PET-OMat) chose its cut and starting positions, from which r²SCAN relaxed it, with its middle held. A reconstruction may have been missed, and no other thickness was tried.", "The remaining notes are on the crystal's structure and ground state.", "r²SCAN can give a metal moments that are too large, or that the real one lacks, and can choose the wrong order."], "values": {"mean_surface_energy_J_per_m2": 1.36, "work_function_eV": [4.29, 4.64], "mean_tensile_surface_stress_averaged_over_directions_N_per_m": 1.4, "outer_atoms_move_out_from_slab_middle_A": [{"Ge": 0.03, "Li": 0.27}, {"Fe": -0.19}], "moment_within_spheres_of_topmost_atoms_μB": [{"Fe": 2.62}, {"Fe": 2.77}], "their_moment_within_spheres_in_the_crystal_μB": [{"Fe": 2.58}, {"Fe": 2.58}]}, "structure": {"cell": {"a": 5.043, "c": 19.687}, "sites": [["Li", "3a", 0, 0, 0], ["Fe", "18h", 0.1698, 0.8302, 0.2298], ["Ge", "6c", 0, 0, 0.1269], ["Ge", "6c", 0, 0, 0.3328]], "relaxed_in": "r²SCAN", "starting_structure": "a measured one from the Crystallography Open Database", "slab": {"atoms": 22, "thickness_A": 13.1, "surface_cell": {"a": 5.04, "b": 5.04, "gamma": 120.0}}}, "ground_state": {"method": "r²SCAN", "program": "dft", "energy_above_hull_meV_per_atom": 0, "magnetic_order": "antiferromagnetic"}, "run_times": {"this_property": ["The learned potential PET-OMat, first guess at the structure, which DFT may not use (22 atoms): 8 s on 4 vCPUs (Intel Xeon).", "The learned potential PET-OMat, screening and relaxations of candidate slabs, 3 runs (at most 96 atoms): from 43 s (1 face) to 3.1 min (7 faces) on 16 vCPUs, summing to 5.4 min.", "r²SCAN relaxation in a fixed cell, 4 runs (spin-polarised, cell with vacuum): from 33 s (22 atoms, 64 k-points, 5 steps) to 4.8 min (66 atoms, 24 k-points, 5 steps) on 16 vCPUs, summing to 12 min.", "r²SCAN single point, 4 runs (spin-polarised, cell with vacuum): from 28 s (22 atoms, 121 k-points) to 3.6 min (66 atoms, 44 k-points) on 16 vCPUs, summing to 10 min.", "r²SCAN single point (22 atoms, 605 k-points, spin-polarised): 2.0 min on 4 vCPUs (AMD EPYC 9R45).", "r²SCAN single point, 3 runs (spin-polarised): from 8 s (66 atoms, 55 k-points, cell with vacuum) to 9 s (22 atoms, 880 k-points) on one H100 GPU, summing to 24 s.", "r²SCAN relaxation in a fixed cell (66 atoms, 24 k-points, spin-polarised, cell with vacuum, 5 steps): 8 s on one H100 GPU.", "Together these used 7.6 vCPU-hours and 33 s of an H100.", "These runs were for 5 cuts of its faces together."]}}